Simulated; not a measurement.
{"material": "amorphous Al₀.₆Ta₀.₄O₁.₉ on Si", "family": "amorphous insulators on silicon, germanium and other cubic channels", "design": {"channel": "Si", "host": "Al", "guest": "Ta", "share": 0.4, "nitrogen": 0}, "what": "one cell of amorphous Al₀.₆Ta₀.₄O₁.₉", "formula": "Al23Ta15O72", "method": "Quenched from the melt with the learned potential PET-MAD, which also gave the vibrations, and relaxed with its cell in r²SCAN (our DFT code). The gap with vibrations is from one snapshot, so its difference from the gap at rest is noisy. A gap is at Γ. It passes over one filled level for every 20 anions, and up to as many empty ones that are spread over fewer than ten atoms. The optical permittivity is from r²SCAN in VASP.", "check_against_measurements": {"summary": "This method failed its check, against internal photoemission from one group on 12 channels and photoemission from seven groups on silicon. Between channels, a change in the insulator's conduction edge over the channel's valence edge was 0.68 eV off (root mean square), where 0.5 was allowed and predicting no change gives 0.70. A change of insulator was 0.69 eV off for electrons, against 0.64, and 0.87 for holes, against 0.92. Without silica, both were about twice as far off as predicting no change. Against internal photoemission, the conduction edges of insulators other than silica lay 0.5 eV too low on silicon, on average, and 0.5 eV too high on germanium. Barriers for holes were 0.7 eV too high on average, and Al₂O₃'s and HfO₂'s on silicon 0.9 to 2.3 eV too high. Nine of the alloy channels weren't compared, SiGe among them. The channel's gap, which the barrier for electrons subtracts, is unchecked, as are the density, the permittivity and the bonds.", "properties": {}}, "caveats": ["By our own rule, a cell is partly crystallised if its cations' strongest Bragg peak is over half a perfect crystal's. Glassy ones have 0.15 to 0.4 of it, and some lie between.", "The hybrid's gaps of these glasses can miss those of real films by about 2 eV either way. Silica's is 9.9 eV against a measured 8.9 (Afanas'ev and Stesmans, 2000)."], "quench_ps": 13.8, "partly_crystallised": false, "density_g_cm3": 4.883, "optical_permittivity_zz": 3.07, "gap_ev": {"r2scan": 4.329, "hse06": 5.436, "dielectric_dependent_pbe0": 6.938, "dielectric_dependent_pbe0_with_vibrations": 6.583}, "cations": {"Al": {"anions_around": 4.087, "median_bond_angstrom": 1.789}, "Ta": {"anions_around": 5.867, "median_bond_angstrom": 1.982}}, "largest_force_left_ev_angstrom": 0.056, "structure_from_learned_potential": {"lattice_angstrom": [[11.547, 0.0, 0.0], [0.0, 11.547, 0.0], [0.0, 0.0, 11.547]], "sites_fractional": [["Ta", 0.7259, 0.5032, 0.0556], ["O", 0.561, 0.696, 0.3095], ["O", 0.7554, 0.2299, 0.3228], ["Ta", 0.8541, 0.0346, 0.1232], ["Al", 0.8661, 0.9288, 0.8517], ["Ta", 0.8812, 0.2868, 0.2244], ["O", 0.888, 0.4052, 0.7074], ["Al", 0.1998, 0.5325, 0.2273], ["Al", 0.3698, 0.157, 0.4742], ["O", 0.946, 0.0556, 0.9267], ["Al", 0.4387, 0.2903, 0.888], ["O", 0.3643, 0.6011, 0.4298], ["O", 0.8477, 0.9959, 0.7115], ["Al", 0.0968, 0.7412, 0.9015], ["Al", 0.3753, 0.7002, 0.8544], ["Al", 0.8651, 0.7533, 0.1484], ["O", 0.626, 0.8645, 0.6613], ["O", 0.0349, 0.2364, 0.1692], ["Al", 0.4712, 0.8673, 0.6883], ["O", 0.0267, 0.9783, 0.5618], ["O", 0.5722, 0.5592, 0.5486], ["O", 0.4117, 0.9842, 0.761], ["O", 0.8266, 0.4217, 0.1549], ["Ta", 0.4045, 0.4919, 0.0367], ["O", 0.5986, 0.2822, 0.1782], ["O", 0.257, 0.4632, 0.9525], ["Al", 0.6415, 0.7498, 0.7696], ["O", 0.1003, 0.4805, 0.1247], ["O", 0.4426, 0.4068, 0.3858], ["O", 0.5582, 0.1965, 0.9242], ["O", 0.5998, 0.8132, 0.0826], ["O", 0.8258, 0.1873, 0.0852], ["O", 0.3301, 0.2327, 0.8066], ["O", 0.7153, 0.9902, 0.1833], ["Ta", 0.0947, 0.4621, 0.9647], ["Ta", 0.5258, 0.5587, 0.3985], ["O", 0.7928, 0.6465, 0.0683], ["O", 0.0052, 0.8576, 0.861], ["O", 0.6413, 0.4599, 0.3309], ["O", 0.5692, 0.512, 0.083], ["Al", 0.8168, 0.1183, 0.4129], ["O", 0.7415, 0.0162, 0.4876], ["O", 0.1835, 0.4691, 0.3609], ["O", 0.3108, 0.9003, 0.1955], ["Ta", 0.1056, 0.107, 0.236], ["Ta", 0.6254, 0.8311, 0.2414], ["O", 0.047, 0.0002, 0.1087], ["O", 0.1868, 0.034, 0.8623], ["O", 0.5249, 0.9355, 0.3157], ["O", 0.0068, 0.7583, 0.1836], ["Al", 0.2943, 0.7012, 0.5251], ["O", 0.0095, 0.1983, 0.7355], ["O", 0.3922, 0.6471, 0.992], ["Al", 0.0344, 0.2664, 0.4624], ["O", 0.6446, 0.1067, 0.7046], ["O", 0.3165, 0.0247, 0.4132], ["Ta", 0.1614, 0.9657, 0.4749], ["O", 0.1939, 0.8111, 0.4892], ["O", 0.7927, 0.2296, 0.8434], ["O", 0.1019, 0.3562, 0.5629], ["O", 0.4625, 0.1737, 0.346], ["O", 0.382, 0.5862, 0.7525], ["O", 0.3407, 0.4963, 0.1798], ["Al", 0.2273, 0.5623, 0.7364], ["O", 0.7523, 0.8071, 0.8554], ["O", 0.1162, 0.9391, 0.3095], ["O", 0.7451, 0.4499, 0.91], ["O", 0.4104, 0.3107, 0.0367], ["O", 0.8465, 0.8725, 0.0475], ["Al", 0.0816, 0.9685, 0.9523], ["Al", 0.0303, 0.3626, 0.6971], ["Al", 0.7131, 0.9879, 0.6293], ["Ta", 0.2806, 0.4327, 0.4834], ["O", 0.4378, 0.1591, 0.6082], ["O", 0.9142, 0.1792, 0.5192], ["Al", 0.7657, 0.3698, 0.7797], ["Ta", 0.5167, 0.4911, 0.7058], ["O", 0.0324, 0.6103, 0.9363], ["Al", 0.5747, 0.2204, 0.6255], ["O", 0.2791, 0.2751, 0.4641], ["Al", 0.9541, 0.0877, 0.6381], ["O", 0.9593, 0.3392, 0.3531], ["O", 0.9079, 0.0818, 0.2785], ["O", 0.7236, 0.0083, 0.928], ["Al", 0.6764, 0.1319, 0.8539], ["O", 0.1245, 0.4573, 0.7774], ["O", 0.629, 0.6027, 0.7561], ["Al", 0.9408, 0.2034, 0.8764], ["O", 0.1054, 0.1427, 0.398], ["O", 0.4828, 0.4317, 0.8649], ["O", 0.6264, 0.2589, 0.4917], ["O", 0.2241, 0.0661, 0.6051], ["O", 0.6234, 0.3482, 0.7092], ["O", 0.4762, 0.074, 0.1207], ["O", 0.3925, 0.7847, 0.5986], ["Ta", 0.3982, 0.0251, 0.2521], ["O", 0.0065, 0.3263, 0.9374], ["O", 0.4004, 0.4186, 0.6146], ["O", 0.497, 0.7853, 0.8198], ["Al", 0.7, 0.8691, 0.9872], ["Ta", 0.2923, 0.087, 0.7495], ["Al", 0.519, 0.2096, 0.0774], ["O", 0.1594, 0.8332, 0.0119], ["O", 0.2579, 0.1251, 0.2028], ["O", 0.2189, 0.7009, 0.8175], ["Ta", 0.1564, 0.8228, 0.1824], ["O", 0.2198, 0.5768, 0.5864], ["O", 0.7785, 0.7869, 0.2679], ["O", 0.2144, 0.6846, 0.228], ["Ta", 0.5812, 0.3018, 0.341]]}, "structure_after_r2scan": {"lattice_angstrom": [[11.526, -0.375, 0.264], [-0.375, 11.525, -0.041], [0.264, -0.041, 11.505]], "sites_fractional": [["Ta", 0.7076, 0.4776, 0.0899], ["O", 0.5574, 0.7005, 0.3163], ["O", 0.7652, 0.2305, 0.3104], ["Ta", 0.86, 0.0298, 0.1212], ["Al", 0.8708, 0.9191, 0.8406], ["Ta", 0.9053, 0.2897, 0.2149], ["O", 0.8842, 0.4089, 0.7207], ["Al", 0.1865, 0.5283, 0.2349], ["Al", 0.3775, 0.1689, 0.4647], ["O", 0.9423, 0.0438, 0.9217], ["Al", 0.4371, 0.2909, 0.8923], ["O", 0.3669, 0.5894, 0.4347], ["O", 0.8449, 0.9935, 0.7067], ["Al", 0.0944, 0.7388, 0.902], ["Al", 0.3734, 0.6984, 0.8614], ["Al", 0.8525, 0.7479, 0.152], ["O", 0.628, 0.8641, 0.657], ["O", 0.061, 0.2387, 0.1652], ["Al", 0.4728, 0.8662, 0.6873], ["O", 0.0251, 0.9794, 0.5595], ["O", 0.5797, 0.5523, 0.543], ["O", 0.4151, 0.9858, 0.7536], ["O", 0.8475, 0.4166, 0.1523], ["Ta", 0.3975, 0.4923, 0.0435], ["O", 0.6236, 0.3063, 0.1555], ["O", 0.2497, 0.4514, 0.9612], ["Al", 0.639, 0.7536, 0.7655], ["O", 0.0857, 0.4756, 0.1356], ["O", 0.4639, 0.4004, 0.3727], ["O", 0.5522, 0.1988, 0.9191], ["O", 0.5954, 0.8108, 0.0907], ["O", 0.8533, 0.1826, 0.0732], ["O", 0.3345, 0.233, 0.8035], ["O", 0.7146, 0.9975, 0.1857], ["Ta", 0.089, 0.4592, 0.973], ["Ta", 0.5327, 0.5553, 0.395], ["O", 0.7777, 0.6266, 0.0968], ["O", 0.0057, 0.8499, 0.8572], ["O", 0.6598, 0.4744, 0.3085], ["O", 0.5525, 0.5186, 0.0956], ["Al", 0.8212, 0.1233, 0.4049], ["O", 0.7361, 0.0209, 0.4795], ["O", 0.1766, 0.4646, 0.3703], ["O", 0.312, 0.897, 0.1861], ["Ta", 0.1139, 0.1071, 0.2319], ["Ta", 0.6237, 0.8391, 0.2466], ["O", 0.047, 0.0022, 0.1039], ["O", 0.1893, 0.0321, 0.8568], ["O", 0.5156, 0.9372, 0.3178], ["O", 0.9965, 0.7594, 0.1794], ["Al", 0.2965, 0.7016, 0.5201], ["O", 0.9998, 0.2004, 0.7399], ["O", 0.3845, 0.6468, 0.9983], ["Al", 0.0419, 0.2677, 0.4582], ["O", 0.6457, 0.1091, 0.6975], ["O", 0.317, 0.0349, 0.406], ["Ta", 0.1624, 0.9641, 0.4721], ["O", 0.2006, 0.8126, 0.487], ["O", 0.7843, 0.2268, 0.8493], ["O", 0.1026, 0.3564, 0.569], ["O", 0.4784, 0.1806, 0.336], ["O", 0.3807, 0.5857, 0.7563], ["O", 0.3252, 0.4938, 0.1861], ["Al", 0.2263, 0.5657, 0.7395], ["O", 0.7507, 0.8049, 0.8532], ["O", 0.1161, 0.9365, 0.307], ["O", 0.7268, 0.4375, 0.936], ["O", 0.4124, 0.3103, 0.0436], ["O", 0.8375, 0.8674, 0.0478], ["Al", 0.0802, 0.9651, 0.9493], ["Al", 0.0226, 0.3618, 0.7071], ["Al", 0.7145, 0.9916, 0.6237], ["Ta", 0.266, 0.4337, 0.4948], ["O", 0.4431, 0.1659, 0.5982], ["O", 0.9169, 0.1788, 0.5173], ["Al", 0.7584, 0.3707, 0.7981], ["Ta", 0.5124, 0.49, 0.7057], ["O", 0.0317, 0.6059, 0.9452], ["Al", 0.5838, 0.2247, 0.6212], ["O", 0.2822, 0.2782, 0.4627], ["Al", 0.9554, 0.0908, 0.6358], ["O", 0.9703, 0.3375, 0.3521], ["O", 0.9151, 0.0838, 0.2746], ["O", 0.7068, 0.0054, 0.9265], ["Al", 0.6655, 0.1247, 0.8516], ["O", 0.1225, 0.4563, 0.7831], ["O", 0.6247, 0.6066, 0.7501], ["Al", 0.9262, 0.1967, 0.889], ["O", 0.11, 0.1448, 0.3938], ["O", 0.4756, 0.4361, 0.8667], ["O", 0.6374, 0.2762, 0.4864], ["O", 0.2252, 0.0628, 0.603], ["O", 0.6204, 0.3504, 0.714], ["O", 0.4927, 0.0806, 0.1206], ["O", 0.3972, 0.783, 0.5941], ["Ta", 0.4011, 0.0225, 0.2454], ["O", 0.9998, 0.3218, 0.9423], ["O", 0.3918, 0.4245, 0.6112], ["O", 0.4958, 0.7892, 0.8205], ["Al", 0.6937, 0.8676, 0.9863], ["Ta", 0.2997, 0.0865, 0.742], ["Al", 0.5261, 0.2205, 0.0746], ["O", 0.1556, 0.8346, 0.0103], ["O", 0.269, 0.1222, 0.1971], ["O", 0.2216, 0.7023, 0.821], ["Ta", 0.1508, 0.8178, 0.1816], ["O", 0.2129, 0.5823, 0.5914], ["O", 0.7755, 0.802, 0.2731], ["O", 0.1978, 0.6821, 0.2359], ["Ta", 0.6009, 0.3086, 0.3336]]}, "run_times": ["r²SCAN and HSE06 on the channel's crystal in our DFT code (8 atoms): 26 s on 16 vCPUs (Intel Xeon).", "melt, quench and vibrations of the glass with PET-MAD, 6 runs (110 atoms): 2,132 to 2,252 s each on 4 vCPUs (AMD EPYC).", "r²SCAN relaxation of the glass in our DFT code, 6 runs (110 atoms): 205 to 323 s each on 16 vCPUs (AMD EPYC, Intel Xeon).", "levels of the glass in our DFT code, once with HSE06 and twice with dielectric-dependent PBE0, 6 runs (110 atoms): 183 to 778 s each on 16 vCPUs (AMD EPYC, Intel Xeon).", "melt and quench of the insulator on the channel with PET-MAD, 10 runs (220 atoms): 683 to 1,716 s each on 16 vCPUs (AMD EPYC, Intel Xeon).", "r²SCAN relaxation of the stack in our DFT code, 10 runs (220 atoms): 88 to 521 s each on 16 vCPUs (AMD EPYC, Intel Xeon)."]}